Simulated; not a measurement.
{"material": "amorphous Y₆₂Hf₁₆La₁₃Si₉ oxide", "family": "amorphous high-κ oxides", "design": {"base": "Y", "second": "Si", "second_percent": 9, "third": "La", "third_percent": 13, "fourth": "Hf", "fourth_percent": 16, "nitrogen": 0}, "nominal_atomic_percent": {"Hf": 6.1, "La": 4.95, "O": 61.9, "Si": 3.43, "Y": 23.62}, "method": "One cell of this glass, which learned potentials quenched from the melt and DFT then relaxed. One cell's values scatter about the glass's. Springs kept the hot anions from pairing. So fast a quench leaves more disorder than a real glass has, and the composition may really crystallise or unmix. VASP then calculated the cells in r²SCAN+rVV10 at one k-point, without spin. A cell counts as relaxed if no force is over 0.15 eV/Å. A learned potential proposes how the ions follow a strain or a field, and directions in which it slides are pinned. That can leave one cell's modulus a fifth too high. The moduli are Voigt's averages, an upper bound. Neighbours are counted within 1.32 times the cation's usual distance to its three nearest anions, and their means are over the cations. The mean bond length averages each kind of bond's median. The formation energy is from the elements' crystals and molecules, whose runs had their own cutoff and k-meshes, with no correction. The electrons' responses are plain r²SCAN's. The spectrum is of independent electrons on a finer mesh, with the empty bands raised by HSE06's shift. Tauc's line is fitted where α is 30,000 to 200,000 per cm, and no gap is given where it ends well below the cells' lowest transitions. The index is at 633 nm, from ε∞ in a finite field, with that spectrum's dispersion.", "check_against_measurements": {"summary": "Against measurements on dense films and bulk glasses of oxides and oxynitrides, this method's mean error, and its root-mean-square error in a change, were: density 1% low and 5% (45 cases); Young's modulus 18% low and 21% (29 cases); index 1% high and 3% (34 cases); dielectric constant κ 3% low and 37% (76 cases); Tauc gap 13% low and 23% (31 cases, and 1 with no value). Over amorphous materials of all sorts, they were 1% high and 2% for 50 bond lengths, and 1% high and 13% for 53 coordination numbers. No formation energy or thermal conductivity was compared.", "properties": {"density": {"bar": "met", "least_change_taken_as_resolved": "12%"}, "Young's modulus": {"bar": "missed, with an error in a change of 21% (23% among films), against a bar of 11% and 64% for predicting no change", "least_change_taken_as_resolved": "26%"}, "refractive index": {"bar": "missed, with an error in a change of 4.1% among films, against a bar of 3.5% and 19% for predicting no change", "least_change_taken_as_resolved": "7%"}, "dielectric constant κ": {"bar": "missed, with an error in a change of 37% (45% among films), against a bar of 15% and 90% for predicting no change", "least_change_taken_as_resolved": "57%"}, "Tauc gap": {"bar": "missed, with an error in a change of 23%, against a bar of 9% and 39% for predicting no change", "least_change_taken_as_resolved": "26%"}, "mean bond length": {"bar": "missed, with an error in a change of 2.7% among films, against a bar of 2% and 22% for predicting no change", "least_change_taken_as_resolved": "4%"}, "mean coordination number": {"bar": "missed, with an error in a change of 13% (15% among films), against a bar of 10% and 69% for predicting no change", "least_change_taken_as_resolved": "17%"}}}, "atoms_in_the_cell": {"Hf": 6, "La": 5, "O": 62, "Si": 4, "Y": 23}, "density_g_per_cm3": 5.65, "youngs_modulus_gpa": 92.076, "mean_coordination": 6.0, "mean_bond_length_angstrom": 2.245, "formation_energy_ev_per_atom": -3.729, "static_dielectric_constant": 16.428, "refractive_index": 1.95, "tauc_gap_ev": 5.516, "bulk_modulus_gpa": 110.111, "shear_modulus_gpa": 33.836, "electronic_dielectric_constant": 3.701, "hse06_gap_between_levels_at_gamma_ev": 5.051, "failures": [], "structure_from_the_learned_potential": {"cubic_cell_side_angstrom": 11.301, "positions_angstrom": {"Hf": [[2.782, 10.958, 10.825], [9.202, 4.591, 0.432], [6.22, 5.845, 9.601], [8.831, 10.779, 7.383], [4.655, 11.278, 8.082], [10.427, 4.273, 8.809]], "La": [[1.318, 6.831, 10.236], [8.475, 5.147, 5.782], [2.622, 1.133, 2.659], [3.872, 2.823, 10.07], [7.095, 10.728, 10.392]], "O": [[0.446, 4.522, 3.006], [3.553, 5.869, 2.356], [6.449, 4.887, 2.794], [9.968, 5.961, 7.509], [9.924, 3.415, 4.587], [0.723, 11.029, 10.878], [6.786, 6.428, 7.791], [7.045, 7.042, 5.152], [9.11, 8.756, 10.944], [5.311, 5.285, 0.404], [1.111, 9.197, 5.993], [4.364, 0.061, 4.097], [9.118, 6.151, 1.723], [6.249, 7.836, 10.382], [3.021, 11.045, 6.836], [0.628, 7.872, 1.06], [1.454, 7.087, 3.932], [4.938, 3.024, 1.804], [5.011, 1.554, 6.671], [0.767, 0.819, 5.792], [4.459, 5.285, 4.896], [8.408, 0.769, 9.053], [8.029, 5.813, 10.509], [6.492, 3.83, 6.066], [10.564, 5.658, 10.458], [8.987, 3.561, 7.555], [3.188, 3.706, 7.628], [0.062, 2.56, 8.432], [0.238, 1.746, 3.152], [10.639, 11.157, 8.114], [7.328, 3.539, 0.675], [8.432, 1.134, 6.276], [2.281, 9.156, 9.717], [5.876, 3.999, 8.91], [4.513, 8.989, 7.377], [3.192, 2.829, 4.311], [2.218, 5.957, 6.439], [9.31, 0.327, 0.478], [1.068, 5.05, 8.583], [9.657, 3.199, 10.366], [9.464, 9.842, 5.662], [4.721, 10.342, 9.96], [6.797, 8.242, 2.457], [6.633, 11.258, 1.235], [3.452, 7.294, 0.257], [1.805, 10.191, 3.429], [0.095, 8.083, 8.435], [2.717, 4.801, 11.222], [1.084, 3.705, 6.132], [8.249, 8.975, 8.125], [3.507, 10.152, 1.28], [2.929, 1.459, 0.417], [9.695, 3.235, 1.942], [10.112, 9.264, 2.873], [6.652, 9.752, 4.746], [4.297, 6.184, 8.959], [6.587, 10.78, 7.409], [4.187, 8.446, 3.642], [5.653, 1.341, 9.359], [2.93, 0.831, 9.088], [6.947, 1.784, 3.644], [9.933, 6.915, 4.756]], "Si": [[6.014, 4.129, 1.426], [3.686, 5.755, 0.745], [10.777, 3.193, 3.199], [1.855, 4.592, 7.263]], "Y": [[5.384, 3.294, 4.138], [11.276, 10.547, 4.512], [10.945, 6.73, 2.799], [5.427, 10.082, 2.614], [6.447, 0.49, 5.292], [10.435, 1.149, 9.964], [7.999, 1.597, 1.774], [3.186, 9.642, 5.199], [6.533, 8.512, 6.8], [1.198, 10.119, 8.003], [2.69, 1.862, 6.254], [0.262, 7.214, 6.28], [5.516, 6.736, 3.622], [8.438, 8.573, 4.147], [4.92, 5.089, 7.018], [7.726, 7.522, 0.692], [10.512, 2.198, 6.377], [2.502, 8.326, 2.21], [10.59, 9.823, 0.805], [7.055, 2.368, 7.932], [9.374, 7.438, 9.067], [4.254, 8.276, 9.527], [2.332, 5.05, 4.215]]}}, "structure_relaxed_by_dft": {"cubic_cell_side_angstrom": 11.304, "positions_angstrom": {"Hf": [[2.795, 10.968, 10.832], [9.217, 4.604, 0.424], [6.23, 5.849, 9.59], [8.834, 10.784, 7.389], [4.65, 11.282, 8.087], [10.439, 4.265, 8.804]], "La": [[1.319, 6.832, 10.261], [8.468, 5.148, 5.803], [2.59, 1.138, 2.675], [3.893, 2.829, 10.09], [7.108, 10.694, 10.381]], "O": [[0.425, 4.569, 2.998], [3.559, 5.867, 2.363], [6.45, 4.89, 2.798], [9.972, 5.954, 7.519], [9.926, 3.418, 4.579], [0.722, 11.016, 10.859], [6.824, 6.409, 7.775], [7.033, 7.038, 5.15], [9.103, 8.761, 10.962], [5.324, 5.312, 0.401], [1.107, 9.181, 6.02], [4.345, 0.064, 4.138], [9.121, 6.165, 1.718], [6.276, 7.848, 10.355], [2.992, 11.037, 6.866], [0.633, 7.881, 1.053], [1.453, 7.102, 3.944], [4.944, 3.028, 1.77], [4.994, 1.534, 6.686], [0.772, 0.825, 5.708], [4.457, 5.28, 4.895], [8.424, 0.76, 9.046], [8.028, 5.818, 10.513], [6.485, 3.8, 6.061], [10.561, 5.665, 10.454], [8.994, 3.547, 7.558], [3.201, 3.708, 7.623], [0.072, 2.552, 8.409], [0.265, 1.803, 3.087], [10.657, 11.184, 8.071], [7.34, 3.563, 0.664], [8.432, 1.127, 6.267], [2.289, 9.146, 9.739], [5.883, 3.996, 8.925], [4.525, 9.005, 7.383], [3.191, 2.834, 4.308], [2.227, 5.965, 6.441], [9.317, 0.326, 0.471], [1.074, 5.053, 8.585], [9.677, 3.196, 10.367], [9.435, 9.821, 5.665], [4.718, 10.351, 9.978], [6.781, 8.249, 2.458], [6.64, 11.237, 1.223], [3.47, 7.308, 0.26], [1.794, 10.175, 3.434], [0.085, 8.082, 8.456], [2.726, 4.81, 11.225], [1.086, 3.714, 6.132], [8.256, 8.986, 8.154], [3.501, 10.171, 1.293], [2.92, 1.461, 0.424], [9.679, 3.25, 1.931], [10.111, 9.226, 2.875], [6.643, 9.756, 4.752], [4.307, 6.194, 8.946], [6.595, 10.781, 7.416], [4.186, 8.46, 3.648], [5.672, 1.332, 9.365], [2.951, 0.843, 9.104], [6.932, 1.756, 3.619], [9.928, 6.919, 4.771]], "Si": [[6.024, 4.144, 1.417], [3.698, 5.764, 0.751], [10.772, 3.227, 3.177], [1.866, 4.597, 7.264]], "Y": [[5.376, 3.294, 4.127], [11.277, 10.474, 4.552], [10.939, 6.765, 2.803], [5.427, 10.105, 2.629], [6.443, 0.496, 5.305], [10.445, 1.148, 9.961], [7.986, 1.597, 1.745], [3.185, 9.643, 5.216], [6.546, 8.521, 6.808], [1.187, 10.089, 8.046], [2.683, 1.851, 6.257], [0.253, 7.194, 6.298], [5.499, 6.739, 3.623], [8.419, 8.555, 4.143], [4.931, 5.092, 7.017], [7.715, 7.517, 0.702], [10.511, 2.186, 6.355], [2.499, 8.344, 2.216], [10.592, 9.828, 0.812], [7.064, 2.37, 7.94], [9.366, 7.428, 9.089], [4.264, 8.28, 9.542], [2.322, 5.054, 4.217]]}}, "run_times": ["melt and quench on the learned potential PET-MAD-S 1.6 (with VASP's single points, to correct its pressure), 6 runs (97 to 100 atoms): 6,714 to 12,778 s each on 4 vCPUs (AMD EPYC).", "r²SCAN+rVV10 relaxation in VASP, 6 runs (97 to 100 atoms): 450 to 1,181 s each on 16 vCPUs (AMD EPYC, Intel Xeon).", "r²SCAN response to a field in VASP, 4 runs (97 to 100 atoms): 2,991 to 5,100 s each on 16 vCPUs (AMD EPYC).", "r²SCAN+rVV10 force constants in VASP, 4 runs (97 to 100 atoms): 725 to 1,045 s each on 16 vCPUs (AMD EPYC, Intel Xeon).", "r²SCAN+rVV10 elastic constants in VASP, 6 runs (97 to 100 atoms): 1,091 to 1,874 s each on 16 vCPUs (AMD EPYC).", "HSE06 levels in VASP, 4 runs (97 to 100 atoms): 292 to 646 s each on 16 vCPUs (AMD EPYC).", "r²SCAN optical spectrum in VASP, 4 runs (97 to 100 atoms): 575 to 1,746 s each on 16 vCPUs (AMD EPYC, Intel Xeon)."]}